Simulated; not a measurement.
{"formula": "RbGdSe2", "space_group": "R-3m", "property": "magnetic ordering temperature, exchange couplings and magnons", "method": {"name": "r²SCAN+rVV10 fit to collinear orders' energies, with a classical Monte Carlo", "program": "The DFT code and UppASD 6.0.2", "known_error": "Our tests had too few crystals with such spins to give its error."}, "notes": ["These values belong to the calculated collinear order, which may well not be the real one, and another order would have others.", "The couplings are from the energies of collinear orders, with the relaxed crystal held. 14 runs were made, in cells of up to 16 atoms. The k-meshes have 24 to 49 points.", "The model leaves out anisotropy, which can hold a collinear order against a small gain.", "The Curie–Weiss temperature is much rougher than an ordering temperature, and can have the wrong sign where couplings compete.", "A coupling's neighbours are the number of such pairs that an atom of its first site has, on average.", "With the same couplings, quantum spins S would have mean-field and Curie–Weiss temperatures (S + 1)/S times as large as these classical ones.", "The model leaves out the spins' dipolar energy, which matters where they order at a few kelvin.", "The remaining notes are on the crystal's structure and ground state.", "The gap in r²SCAN+rVV10 is typically 20 to 30% too narrow, by our tests.", "r²SCAN+rVV10 can choose the wrong magnetic order, or give one to a crystal that really has none."], "caution": "Some of these results are doubtful; see the notes after them.", "values": {"neel_temperature_K": null, "mean_field_temperature_K": null, "curie_weiss_temperature_K": -11, "model_keeps_the_order": false, "magnon_bandwidth_meV": null, "mean_spins_with_what_they_induce_μB": {"Gd": 7.0}, "chief_couplings": [{"pair": "Gd–Gd", "distance_Å": 4.24, "neighbours": 6, "spins": "67% opposed", "J_meV": -0.44}, {"pair": "Gd–Gd", "distance_Å": 8.48, "neighbours": 6, "spins": "parallel", "J_meV": -0.03}]}, "structure": {"cell": {"a": 4.242, "c": 23.685}, "sites": [["Rb", "3a", 0, 0, 0], ["Gd", "3b", 0, 0, 0.5], ["Se", "6c", 0, 0, 0.233]], "relaxed_in": "r²SCAN+rVV10", "starting_structure": "a measured one from the Crystallography Open Database"}, "ground_state": {"method": "r²SCAN+rVV10", "program": "dft", "energy_above_hull_meV_per_atom": 0, "magnetic_order": "antiferromagnetic"}, "notes_on_the_results": {"notes": ["They are fitted to E = −Σ J e·e over pairs of unit vectors, so a positive J favours parallel spins. There are 4 couplings, out to 8.5 Å, which take in those of longer bonds. Of the couplings, 2 are too small to tell from none, and taken as none. The fit misses the energies by 0.02 meV per spin, where those energies span 1.9 meV per spin. One of the orders lies 0.10 meV per spin below the calculated order.", "All of one atom's couplings add up to: Gd +0.73 meV. In such a sum each counts as positive where it favours this order. In the model, parallel spins lie 1.8 meV per spin above this order, with the structure held.", "Cooled in UppASD, the model ends in a spiral or canted state, 0.33 meV per spin below this order. That gain is 47.8% of the cooled state's energy. In that state the Gd–Gd pairs at 4.24 Å that are parallel in this order have a mean cosine of −0.50, and the Gd–Gd pairs at 4.24 Å that are opposed in this order have a mean cosine of −0.50.", "In a classical Monte Carlo (UppASD) the cooled state orders at 1.9 K, against 5.4 K in mean field. Since that state isn't the collinear order that was calculated, neither of its temperatures is given as a value. In one direction its order has next to no stiffness, since its layers or chains are hardly coupled or since couplings cancel, and a lone layer or chain of such spins never quite orders. So the Monte Carlo's figure is only an estimate: the temperature at which the order spreads across the finite sample that was simulated, or across one of its layers. Whether and where the real crystal orders would depend on its anisotropy and on quantum fluctuations, which are left out."]}, "run_times": {"this_property": ["r²SCAN+rVV10 single point, 6 runs (8 atoms, spin-polarised): from 12 s to 21 s (both of those: 36 k-points) on 4 vCPUs (AMD EPYC), summing to 97 s.", "r²SCAN+rVV10 single point, 8 runs (16 atoms, spin-polarised): from 7 s (3×3×3 k-mesh) to 11 s (24 k-points) on 16 vCPUs (AMD EPYC), summing to 75 s.", "UppASD, classical Heisenberg Monte Carlo temperature scan with the model's ground state (2 spins and 12 couplings per cell, supercells of some thousands of spins): 51 s on 16 vCPUs (Intel Xeon).", "Together these used 40 vCPU-minutes."]}}